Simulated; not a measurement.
{"formula": "Ca2Ir4ZnGa3", "space_group": "P-4m2", "property": "Mössbauer parameters", "of": {"nucleus": "193Ir"}, "method": {"name": "r²SCAN", "program": "dft", "known_error": "These runs use's own PAW data, which differ from the ground state's."}, "notes": ["Spin–orbit coupling is left out, which can move the gradients at and beside Ir. In our tests it moved some heavy elements' by next to nothing, and Bi's in Bi₂Se₃ by over half."], "values": {"sites": {"Ir1": {"isomer_shift_mm_per_s": -0.21, "quadrupole_splitting_mm_per_s": 3.69, "Vzz_1e21_V_per_m2": 23.9, "asymmetry": 0, "Vzz_axis": "along c"}, "Ir2": {"isomer_shift_mm_per_s": -0.18, "quadrupole_splitting_mm_per_s": 3.65, "Vzz_1e21_V_per_m2": 23.7, "asymmetry": 0, "Vzz_axis": "along c"}, "Ir3": {"isomer_shift_mm_per_s": 1.04, "quadrupole_splitting_mm_per_s": -1.43, "Vzz_1e21_V_per_m2": -8.99, "asymmetry": 0.43, "Vzz_axis": "along c (towards a neighbouring Ga)"}}, "mean_isomer_shift_mm_per_s": 0.42}, "structure": {"cell": {"a": 4.207, "c": 10.197}, "sites": [["Ca", "2g", 0, 0.5, 0.2432], ["Ir", "1a", 0, 0, 0], ["Ir", "1b", 0.5, 0.5, 0], ["Ir", "2g", 0, 0.5, 0.6315], ["Zn", "1c", 0.5, 0.5, 0.5], ["Ga", "1d", 0, 0, 0.5], ["Ga", "2g", 0, 0.5, 0.8714]], "relaxed_in": "r²SCAN", "starting_structure": "a calculated one from the Alexandria database"}, "ground_state": {"method": "r²SCAN", "program": "dft", "energy_above_hull_meV_per_atom": 24, "magnetic_order": "none"}, "notes_on_the_results": {"notes": ["The parameters are for atoms at rest. Velocities are for the γ ray of 73 keV. The splitting has the sign of eQVzz, for the ground level's tabulated quadrupole moment Q of +751 mb (Stone, IAEA, INDC(NDS)-0833, 2021). A site's number counts its element's sites in the structure's order.", "By Löwdin's projections in the DFT code, Ir1's d orbitals hold 8.17 electrons, and dxy + dx²−y² − (dxz + dyz)/2 − dz² is −0.17, with z along the axis of Vzz; Ir2's d orbitals hold 8.17 electrons, and dxy + dx²−y² − (dxz + dyz)/2 − dz² is −0.18, with z along the axis of Vzz; Ir3's d orbitals hold 8.38 electrons, and dxy + dx²−y² − (dxz + dyz)/2 − dz² is +0.06, with z along the axis of Vzz. These counts move charge from anions to cations, so they compare only between sites with like neighbours, and to about 0.03 electron. A positive imbalance makes Vzz more positive, but uneven p orbitals, which aren't counted, often outweigh it.", "The isomer shift is against Ir metal, from the density at the nucleus by a straight line that is fitted to the measured shifts of 7 sites. So few sites make the known error itself unsure, and five of them are complex ions, which we calculated in salts of our own choice."]}, "run_times": {"this_property": ["r²SCAN single point with electric field gradients (10 atoms, 2,250 k-points): 4.3 min on 4 vCPUs (Intel Xeon).", "r²SCAN single point with electric field gradients on a coarser k-mesh as a check (10 atoms, 1,024 k-points): 68 s on 4 vCPUs (Intel Xeon).", "r²SCAN single point (10 atoms, 486 k-points): 40 s on 4 vCPUs (AMD EPYC).", "Together these used 24 vCPU-minutes."]}}